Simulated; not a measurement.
{"formula": "Na5AuO2Se", "space_group": "P4/mmm", "property": "spin–orbit splittings at the band edges", "method": {"name": "r²SCAN with spin–orbit coupling", "program": "dft", "known_error": "In our tests on 11 semiconductors with no atom heavier than tellurium, r²SCAN's split-off energies were typically 5% under the measured ones (in Carrier and Wei, arXiv:cond-mat/0403409), while its gaps are usually too narrow, and its spin splittings have had only one test against measurement (Sakano et al., arXiv:1205.3005)."}, "notes": ["The bands, and so the gap, were made self-consistent with spin–orbit coupling, with no atom moved.", "The crystal has an inversion, which with time reversal keeps every level twofold, so no band's spins are split.", "The remaining notes are on the crystal's structure and ground state.", "In our tests on compounds of Rh, Ir, Pd, Pt or Au with oxygen or a halogen, the gap in r²SCAN was typically 30 to 50% narrower than HSE06's, which may itself be too wide.", "With spin–orbit coupling a gap in r²SCAN is usually too narrow, so it needn't be nearer the real one than the gap without."], "values": {"r²SCAN_gap_without_the_coupling_eV": 2.1, "r²SCAN_gap_with_the_coupling_eV": 1.94, "valence_top_at": "Z", "conduction_bottom_at": "X", "valence_spin_splitting_meV": 0, "valence_spin_splitting_coefficient_α_eV_Å": 0, "conduction_spin_splitting_meV": 0, "conduction_spin_splitting_coefficient_α_eV_Å": 0}, "structure": {"cell": {"a": 4.587, "c": 8.522}, "sites": [["Na", "1a", 0, 0, 0], ["Na", "4i", 0, 0.5, 0.238], ["Au", "1b", 0, 0, 0.5], ["O", "2g", 0, 0, 0.2653], ["Se", "1c", 0.5, 0.5, 0]], "relaxed_in": "r²SCAN", "starting_structure": "a calculated one, made by putting other elements into a structure from the Materials Project or the Crystallography Open Database and relaxing it with the learned potential PET-OMat"}, "ground_state": {"method": "r²SCAN", "program": "dft", "energy_above_hull_meV_per_atom": 0, "magnetic_order": "none"}, "notes_on_the_results": {"notes": ["Without the coupling, neither edge is a threefold level that lies clear of the other bands, so no split-off energy is given."]}, "run_times": {"this_property": ["r²SCAN+SOC single point with band energies (9 atoms, 75 k-points, with a search for the band edges over many further k-points): 8 s on 16 vCPUs (AMD EPYC)."]}}